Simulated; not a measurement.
{"formula": "Na3Tb3ZrS8", "space_group": "R-3m", "property": "refractive index and optical absorption", "method": {"name": "r²SCAN by independent particles, moved to HSE06's gap, without excitons, local fields, phonons or spin–orbit coupling", "program": "our DFT code", "known_error": "We have no test with 4f electrons held in the core, and in our tests on 54 other crystals with direct gaps over 1.2 eV, it missed the refractive index measured below the gap by 3% on average."}, "notes": ["The 4f electrons of Tb are held in the core, so every transition from or to them is missing, and the real crystal can absorb light below these onsets.", "The onsets share the error of HSE06's gap. In our tests on six semiconductors with 4f electrons in the core, HSE06's gap was narrower than the measured one, mostly an edge of absorption, by 0.35 eV on average and by up to 0.6.", "The remaining notes are on the crystal's structure and ground state.", "Tb is calculated as trivalent, with its 4f electrons held in the core, so their moment and levels are left out. Its PAW file is pslibrary's, regenerated with an added f projector that was set by agreement with VASP.", "The gap in r²SCAN is usually too narrow, but the 4f levels that are left out, above all Pr's and Tb's, can really lie inside a wide gap, and make the real one narrower still."], "values": {"refractive_index_at_long_wavelengths": 2.29, "electronic_permittivity": 5.26, "refractive_index_at_589_nm": 2.44, "refractive_index_at_589_nm_by_polarisation": {"across c": 2.52, "along c": 2.28}, "birefringence_at_long_wavelengths": 0.177, "birefringence_at_589_nm": 0.231, "abbe_number": null, "onset_of_direct_absorption_at_1_per_μm_eV": 2.95, "onset_above_band_gap_eV": 0.22, "onset_of_direct_absorption_at_10_per_μm_eV": 3.54, "direct_absorption_at_589_nm_per_μm": 0, "efficiency_of_an_ideal_solar_cell_0.5_μm_thick_by_direct_absorption_percent": 5.0}, "structure": {"cell": {"a": 7.874, "c": 19.981}, "sites": [["Na", "9d", 0.5, 0, 0.5], ["Tb", "9e", 0.5, 0, 0], ["Zr", "3a", 0, 0, 0], ["S", "6c", 0, 0, 0.2568], ["S", "18h", 0.1578, 0.8422, 0.073]], "relaxed_in": "r²SCAN", "starting_structure": "a calculated one from the Alexandria database"}, "ground_state": {"method": "r²SCAN", "program": "our DFT code", "energy_above_hull_meV_per_atom": 0, "magnetic_order_without_4f_moments": "none"}, "notes_on_the_results": {"notes": ["Every transition is moved up by 0.55 eV, which makes the least direct gap 2.73 eV, as in HSE06. That is also its band gap.", "The transition across r²SCAN's least direct gap, at Γ, is weak: its Kane energy 2|p|²/m is 0.06 eV, as a mean over polarisations (0.08 across c and 0.00 along c). That is summed over the 2 transitions within about 0.03 eV of the lowest. The first transition at that point whose mean Kane energy is 1 eV or more lies 0.85 eV higher.", "Some polarisation reaches 1 per μm at 2.93 eV, and at 3.11 eV all of them do, a spread of 0.18 eV. By axis, it is first reached at 2.93 eV across c and 3.11 eV along c.", "Up to 10 eV, the mean ε₂, smoothed by 0.1 eV, has peaks of 6.2 at 3.8 eV, 4.1 at 5.5 eV, 7.6 at 6.5 eV and 7.6 at 7.4 eV.", "The mean index rises by 0.1391 from 656 to 486 nm, for an Abbe number of 10.4, which doesn't count, since the crystal absorbs at or near those wavelengths.", "Sunlight (AM1.5G) offers 3.7 mA/cm² above the band gap of 2.73 eV, of which a film 500 nm thick on a mirror, with no reflection at its front, absorbs 2.3. With only the radiative loss of a perfect absorber with that gap, a film's efficiency would be 5.0%."]}, "run_times": {"this_property": ["Our DFT code, HSE06 single point with band energies (15 atoms, 3×3×3 k-mesh, bands at 3 k-points): 59 s on 16 vCPUs (Intel Xeon).", "Our DFT code, r²SCAN single point with independent-particle optics (15 atoms, 4×4×4 k-mesh, 146 bands, k·p interpolation between the k-points): 85 s on 4 vCPUs (Intel Xeon).", "Our DFT code, r²SCAN single point with independent-particle optics (15 atoms, 4×4×4 k-mesh, 1 k-point for the optics, 46 empty bands): 30 s on 4 vCPUs (Intel Xeon).", "Together these used 23 vCPU-minutes."]}}